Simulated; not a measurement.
{"formula": "LiAcTeO5", "space_group": "C2/c", "property": "electric field gradients and quadrupole couplings", "method": {"name": "r²SCAN", "program": "dft", "known_error": "In our tests on 74 crystals, 83 quadrupole couplings of various elements lay typically 10% from the measured ones, and within 25% four times in five, though small ones can be far off."}, "notes": ["The gradients are for atoms at rest. Vzz is the tensor's principal value of largest size. A coupling is the size of eQVzz/h, for the isotope's tabulated quadrupole moment Q (Stone, IAEA, INDC(NDS)-0833, 2021). A site's number counts its element's sites in the structure's order.", "Spin–orbit coupling is left out, which can move the gradients at and beside Te. In our tests it moved some heavy elements' by next to nothing, and Bi's in Bi₂Se₃ by over half.", "We haven't compared a gradient at Ac with measurement, so the known error doesn't cover it.", "The remaining notes are on the crystal's structure and ground state.", "The gap in r²SCAN is typically 20 to 30% too narrow, by our tests."], "values": {"sites": {"Li": {"Vzz_1e21_V_per_m2": 0.167, "asymmetry": 0.37, "Vzz_axis": "along a", "isotope": "7Li", "quadrupole_coupling_size_MHz": 0.161, "highest_NQR_line_MHz": 0.083}, "Ac": {"Vzz_1e21_V_per_m2": 50.3, "asymmetry": 0.53}, "Te": {"Vzz_1e21_V_per_m2": 19.3, "asymmetry": 0.02}, "O1": {"Vzz_1e21_V_per_m2": 11.6, "asymmetry": 0.67, "isotope": "17O", "quadrupole_coupling_size_MHz": 7.21, "highest_NQR_line_MHz": 2.01}, "O2": {"Vzz_1e21_V_per_m2": 11.8, "asymmetry": 0.26, "isotope": "17O", "quadrupole_coupling_size_MHz": 7.28, "highest_NQR_line_MHz": 2.16}, "O3": {"Vzz_1e21_V_per_m2": 11.7, "asymmetry": 0.19, "isotope": "17O", "quadrupole_coupling_size_MHz": 7.25, "highest_NQR_line_MHz": 2.16}}}, "structure": {"cell": {"a": 6.459, "b": 9.505, "c": 7.255, "beta": 106.82}, "sites": [["Li", "4e", 0, 0.3087, 0.25], ["Ac", "4e", 0, 0.6545, 0.25], ["Te", "4a", 0, 0, 0], ["O", "4e", 0, 0.9272, 0.25], ["O", "8f", 0.0942, 0.1848, 0.0867], ["O", "8f", 0.2018, 0.444, 0.4464]], "relaxed_in": "r²SCAN", "starting_structure": "a calculated one from the Alexandria database"}, "ground_state": {"method": "r²SCAN", "program": "dft", "energy_above_hull_meV_per_atom": 0, "magnetic_order": "none"}, "run_times": {"this_property": ["r²SCAN single point with electric field gradients (16 atoms, 192 k-points): 10 s on 16 vCPUs (Intel Xeon)."]}}